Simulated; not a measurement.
{"step": "cyclo[C(CH2CH3)(SiH)CHCHCHCH]* → (EtCp)* + SiH*", "abbreviations": {"EtCp": "ethylcyclopentadienyl, C7H9"}, "face": "δ-Ni₂Si(100)", "about": "Part of a network of reactions for the thermal atomic layer deposition of Ni2Si on itself. The slab was cut from the crystal at rev-vdW-DF2's lattice (a = 5.016, b = 3.715, c = 7.040 Å), and is 6.9 Å thick, with its lowest 44% of atoms held and Ni outermost. In rev-vdW-DF2 it had the lowest surface energy, by only 1 to 3%, of 57 endings of 9 low-index faces that aren't polar, each in its smallest cell, at chemical potentials midway between those of the film's equilibria with its two neighbouring solids. In rev-vdW-DF2's tests of this slab with Cl, CO and an adatom, a finer k-mesh than the energies' moved an energy of adsorption by up to 0.007 eV (0.5%), a wider cell (where the site was the same) by 0.009 eV (0.7%), and more held layers by 0.07 eV (5.0%), where the percentages are of those energies' mean size. The film is taken to be this form of the crystal, though it may grow in another, or be amorphous.", "method": "Plane-wave PAW DFT in our DFT code. rev-vdW-DF2 made the structures and vibrations, from starts that learned potentials proposed, and r²SCAN+rVV10, optB88-vdW and RPBE are single points on those structures. optB88-vdW is close kin to rev-vdW-DF2, so their agreement shows little, and RPBE has no dispersion, so it binds large fragments too weakly. A star marks what is adsorbed. Each fragment is alone in its cell on a clean face, where a film that grows is crowded and rough. Energies are electronic, with no zero-point energy unless they say so. The slab is Ni48Si24, with its lowest 32 atoms held, in a cell of 1.05 nm² by 25 Å, with a dipole correction. Its k-mesh is 2×2 shifted for structures and 3×3 for energies, which are extrapolated from a Gaussian smearing of 0.2 eV. Each energy had a search for lower electronic states. rev-vdW-DF2's also tested for a magnet, and the other methods have spin only where it found one. Wavenumbers are with the slab held still, so by the reduced mass the stretch of a bond to one of its atoms is too low, by up to about half where that atom is much the lighter. Reactants and products are each at their lowest found, and apart, from runs that aren't among those timed here. Atoms count as bonded within 1.22 times the sum of their covalent radii plus 0.1 Å, and hollows of different stacking aren't told apart.", "search": "The learned potential PET-MAD began 18 scans and 40 guesses with the bonds half made, and refined the lowest, which it also tried at 24 other places. Another learned potential climbed from 32 copies of the lowest tops. DFT tried 4 of the lowest paths, and a lower one may exist. Moves between sites and conformers are taken to be faster than the step. One calculator jumped between all these structures, which is the likely cause of any warning on its trajectory's energy.", "known_errors": ["Against 15 barriers of small molecules on Ru, Rh, Ir and NiAl, derived from measurements (three are those of functionals that match molecular beams, one of them RPBE), the mean absolute error was 0.41 eV (46% of the mean size) in rev-vdW-DF2, 0.50 (55%) in r²SCAN+rVV10, 0.35 (39%) in optB88-vdW and 0.16 (18%) in RPBE. On average rev-vdW-DF2 put the 7 from the gas 0.56 eV (77%) too low, the 5 splittings on the surface 0.29 eV (31%) too low and the 3 recombinations 0.28 eV (22%) too high. In rev-vdW-DF2, 29 differences between them of over 0.2 eV (0.87 on average) were 58% off, and 86% had the right sign. So rev-vdW-DF2 missed our pass mark (0.2 eV and 25%, with differences under 50% off and 85% right in sign). RPBE met it. Trends between faces are barely tested. No measured case had a halogen, a precursor or a large ligand, or was on Mo or a silicide.", "A random 162 steps were searched again on PET-MAD alone, about three times as hard and from another seed. In rev-vdW-DF2 its top was over 0.1 eV lower (about 14% of a typical barrier) in 24, and that much higher in 11. Only 10 of the lower ones were converged saddles that lead to the products, and those were at most 0.5 eV lower.", "As a test of the program alone, VASP made r²SCAN+rVV10 single points on the same structures for 1099 steps of smaller fragments without spin. Its barriers differed from our DFT code's by a mean 0.004 eV (0.6% of their mean size), and by at most 0.03."], "outcome": "The top is a saddle that was converged on DFT's forces, with a negative curvature along its mode. DFT relaxations from its two sides gave the structures before and after it. Those could stop at 0.05 eV/Å, so either may be a shelf and no true minimum.", "top_above_the_reactants_eV": {"rev-vdW-DF2": 0.69, "r²SCAN+rVV10": 0.74, "optB88-vdW": 0.64, "RPBE": 0.6, "range": "0.14 eV, 21% of their mean size (0.10 eV without RPBE)"}, "reaction_energy_eV": {"rev-vdW-DF2": -0.07, "r²SCAN+rVV10": -0.11, "optB88-vdW": -0.17, "RPBE": -0.16, "range": "0.10 eV, 78% of their mean size (0.10 eV without RPBE)", "signs": "agree"}, "rates": {"about": "By transition-state theory, at kT/h over the highest in free energy of the top and the two sides, with no tunnelling, diffusion or count of equivalent paths. Where two fragments meet, a constant is per site, and is to be multiplied by both coverages. The adsorbate's atoms vibrate harmonically on a rigid slab, with imaginary modes and those under 50 cm⁻¹ raised to that, which understates the entropy of what is loosely bound.", "°C": [200, 300, 400], "forward": {"rev-vdW-DF2_zero_point_change_to_the_top_eV": 0.0, "rev-vdW-DF2_prefactor_over_the_top_at_300_°C_per_s": "3.3e+13", "log10_rate_constant_per_s": {"rev-vdW-DF2": [6.1, 7.4, 8.4], "r²SCAN+rVV10": [5.6, 7.0, 8.0], "optB88-vdW": [6.6, 7.9, 8.8], "RPBE": [7.1, 8.3, 9.1], "range": [1.5, 1.3, 1.1], "range_without_RPBE": [1.0, 0.9, 0.8]}}, "backward": {"rev-vdW-DF2_zero_point_change_to_the_top_eV": -0.01, "rev-vdW-DF2_prefactor_over_the_top_at_300_°C_per_s": "3.9e+12", "log10_rate_constant_per_s": {"rev-vdW-DF2": [4.5, 6.0, 7.0], "r²SCAN+rVV10": [3.6, 5.2, 6.3], "optB88-vdW": [4.1, 5.6, 6.6], "RPBE": [4.6, 6.0, 7.0], "range": [1.0, 0.8, 0.7], "range_without_RPBE": [0.9, 0.8, 0.7]}}}, "in_rev-vdW-DF2": {"apart": {"cyclo[C(CH2CH3)(SiH)CHCHCHCH]*": "Si to 3 Ni and 3 Si; H to 1 Ni; C to 1 Ni (×4)", "(EtCp)*": "C to 1 Ni (×4)", "SiH*": "Si to 4 Ni and 3 Si"}, "along_the_path": {"before": {"eV_against_the_top_on_the_structures_mesh": -0.59, "parting_C8–Si9_Å": 1.95, "bonded": "Si to 2 Ni and 1 Si; C to 1 Ni (×4)"}, "top": {"eV_against_the_top_on_the_structures_mesh": 0.0, "parting_C8–Si9_Å": 2.67, "bonded": "Si to 3 Ni and 3 Si; C to 1 Ni (×4)"}, "after": {"eV_against_the_top_on_the_structures_mesh": -0.3, "parting_C8–Si9_Å": 3.76, "bonded": "Si to 4 Ni and 3 Si; C to 1 Ni (×4)"}}, "at_the_top": {"bonds_to_the_slab_Å": {"Si9–Ni(s)": [2.25, 2.25, 2.51], "Si9–Si(s)": [2.58, 2.79, 2.79], "C11–Ni(s)": [2.17], "C13–Ni(s)": [2.09], "C15–Ni(s)": [2.09], "C17–Ni(s)": [2.17]}, "own_bonds_Å": {"C1–C5": 1.54, "C5–C8": 1.51, "Si9–H10": 1.5, "C8–C11": 1.45, "C11–C13": 1.42, "C13–C15": 1.49, "C8–C17": 1.45, "C15–C17": 1.42}, "bader_charge_e": 0.14, "bader_charges_e": {"C1": 0.03, "C5": 0.07, "C8": -0.1, "Si9": 1.02, "C11": -0.11, "C13": -0.12, "C15": -0.12, "C17": -0.11}, "work_function_eV": {"clean": 4.95, "with_it": 4.1}, "d_band_centre_of_the_bonded_atoms_when_clean_eV": -1.52, "largest_move_of_a_slab_atom_Å": 0.46, "wavenumbers_cm-1": "203i 49 72 113 124 140 144 211 276 277 288 299 359 372 521 581 585 608 626 735 761 762 781 806 852 880 938 950 995 1026 1027 1033 1173 1191 1244 1280 1295 1306 1353 1369 1383 1425 1441 1453 2070 2932 2944 2973 3013 3020 3077 3082 3090 3097", "structure_Å": "C1 0.00 0.00 4.90; H2 0.21 -1.07 5.04; H3 -1.08 0.15 5.04; H4 0.54 0.56 5.67; C5 0.44 0.47 3.50; H6 0.25 1.55 3.40; H7 1.53 0.33 3.40; C8 -0.29 -0.30 2.42; Si9 1.03 1.09 0.56; H10 1.74 1.84 1.64; C11 0.00 -1.70 2.16; H12 0.90 -2.19 2.51; C13 -1.21 -2.36 1.78; H14 -1.43 -3.40 2.02; C15 -2.29 -1.34 1.78; H16 -3.32 -1.61 2.02; C17 -1.70 -0.10 2.16; H18 -2.24 0.78 2.51; Ni(s) 1.32 1.39 -1.91; Si(s) -0.34 -0.36 -1.09; Si(s) 3.56 0.96 -0.61; Si(s) 0.77 3.61 -0.61; Ni(s) 1.90 -0.64 -0.60; Ni(s) -0.74 1.86 -0.60; Ni(s) 0.03 -2.40 0.10; Ni(s) -2.39 -0.10 0.10"}}, "run_times": ["a search for a fragment's poses with the learned potential PET-MAD (90 atoms): 1,022 s on 16 vCPUs (AMD EPYC).", "a search for a step's saddles with the learned potential PET-MAD (90 atoms): 1,725 s on 16 vCPUs (AMD EPYC).", "rev-vdW-DF2 search for a saddle and its ends in our DFT code, with the learned potential PET-MAD choosing the steps, 2 runs (90 atoms): 368 to 641 s each on 16 vCPUs (AMD EPYC).", "rev-vdW-DF2 relaxation of a slab in our DFT code (72 atoms): 23 s on 16 vCPUs (AMD EPYC).", "rev-vdW-DF2 single point on a slab in our DFT code, with a search for lower electronic states, 3 runs (72 to 90 atoms): 17 to 1,623 s each on 16 vCPUs (AMD EPYC, Intel Xeon).", "r²SCAN+rVV10 single point on a slab in our DFT code, with a search for lower electronic states, 2 runs (72 to 90 atoms): 100 to 158 s each on 16 vCPUs (AMD EPYC).", "optB88-vdW single point on a slab in our DFT code, with a search for lower electronic states, 2 runs (72 to 90 atoms): 37 to 113 s each on 16 vCPUs (AMD EPYC, Intel Xeon).", "RPBE single point on a slab in our DFT code, with a search for lower electronic states, 2 runs (72 to 90 atoms): 30 to 57 s each on 16 vCPUs (AMD EPYC, Intel Xeon).", "searches for saddles and their ends with a learned potential, and not DFT (90 atoms): 11 s on one shared H100.", "rev-vdW-DF2 force constants of an adsorbate by finite differences in our DFT code, 3 runs (90 atoms): 590 to 851 s each on 16 vCPUs (AMD EPYC, Intel Xeon)."]}